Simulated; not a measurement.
{"formula": "C18H28FeN14O2Se2", "space_group": "P-1", "property": "large polarons", "method": {"name": "r²SCAN+rVV10, by Fröhlich's model and Feynman's solution of it, from the band masses, the Born charges and the vibrations at Γ, with the response to a field in r²SCAN", "program": "dft", "known_error": "In our tests on six simple semiconductors and halides, the electrons' coupling lay within 20% of the value that follows from measurements in five (listed by Devreese, arXiv:cond-mat/0004497) and was half of it in CuCl (whose measured phonon we took from memory), and holes, edges of d or f bands and compounds of Pb, Bi or Po weren't tested."}, "notes": ["Spin–orbit coupling is left out. Where an edge is made of the levels of Se, other than s levels, it can change that carrier's mass severalfold, and the other values change with the mass.", "Masses are in electron masses, at the polar phonons' energy from each band edge, and α is the Fröhlich coupling. The model leaves out short-range forces, which can trap a carrier whatever its α.", "Here k is in the reciprocal vectors of the cell that is given.", "The remaining notes are on the crystal's structure and ground state.", "The gap in r²SCAN+rVV10 is typically 20 to 30% too narrow, by our tests."], "caution": "Some of these results are doubtful; see the notes after them.", "values": {"electron_frohlich_coupling": null, "electron_polaron_binding_meV": null, "electron_polaron_mass_m_e": null, "hole_frohlich_coupling": null, "hole_polaron_binding_meV": null, "hole_polaron_mass_m_e": null, "mean_longitudinal_polar_phonon_meV": null}, "structure": {"cell": {"a": 7.381, "b": 9.149, "c": 10.219, "alpha": 114.76, "beta": 91.77, "gamma": 96.06}, "sites": [["Fe", "1a", 0, 0, 0], ["C", "2i", 0.0758, 0.8258, 0.6904], ["C", "2i", 0.1502, 0.7047, 0.0013], ["C", "2i", 0.1571, 0.0793, 0.7696], ["C", "2i", 0.2648, 0.0824, 0.5398], ["C", "2i", 0.2983, 0.269, 0.1568], ["C", "2i", 0.3842, 0.049, 0.1409], ["C", "2i", 0.4082, 0.5038, 0.5322], ["C", "2i", 0.4259, 0.544, 0.6924], ["C", "2i", 0.4711, 0.0845, 0.5362], ["O", "2i", 0.0166, 0.5697, 0.3121], ["N", "2i", 0.0741, 0.8013, 0.9826], ["N", "2i", 0.0859, 0.9673, 0.8111], ["N", "2i", 0.1348, 0.8454, 0.5775], ["N", "2i", 0.1866, 0.0072, 0.6296], ["N", "2i", 0.2429, 0.1098, 0.1005], ["N", "2i", 0.4638, 0.2999, 0.2257], ["N", "2i", 0.4795, 0.8391, 0.7824], ["H", "2i", -0.0652, 0.4251, 0.7733], ["H", "2i", 0.0274, 0.7082, 0.6868], ["H", "2i", 0.0756, 0.6679, 0.3928], ["H", "2i", 0.1849, 0.2088, 0.8353], ["H", "2i", 0.1962, 0.0146, 0.4312], ["H", "2i", 0.2272, 0.2052, 0.5834], ["H", "2i", 0.2222, 0.3603, 0.1503], ["H", "2i", 0.2922, 0.5471, 0.735], ["H", "2i", 0.3211, 0.387, 0.4775], ["H", "2i", 0.3347, 0.5932, 0.5153], ["H", "2i", 0.3877, 0.922, 0.1128], ["H", "2i", 0.4636, 0.8509, 0.3533], ["H", "2i", 0.4832, 0.8446, 0.5232], ["H", "2i", 0.4948, 0.455, 0.7133], ["Se", "2i", 0.2889, 0.5745, 0.0357]], "relaxed_in": "r²SCAN+rVV10", "starting_structure": "a measured one from the Crystallography Open Database"}, "ground_state": {"method": "r²SCAN+rVV10", "program": "dft", "energy_above_hull_meV_per_atom": 198, "magnetic_order": "none"}, "notes_on_the_results": {"notes": ["A polar vibration is so soft that the coupling depends on small errors in the forces. The lowest polar one lies at 25 cm⁻¹, and its kinetic energy is 43% C, 30% N, 14% Se and 12% H. Adding (2.5 meV)² to the square of each vibration's energy changes the coupling by more than our limit of 8%.", "ε∞ is 3.07 and ε₀ is too large to be sure of, and 1/ε∞ − 1/ε₀, as a mean over directions, is 0.0799. The longitudinal polar modes that screen most lie between 3 and 84 meV. One mean stands for them only roughly. Of all this, only ε∞ counts as a value.", "Electrons, at the zone-boundary point k = (0.5, 0, 0): the conductivity mass is 4.3, and α uses ⟨√m⟩² = 4.7. Summed over the polar modes, α is 6.06, and with a mean phonon of 16 meV the length √(ħ/2mω) is 7.2 Å. The polaron is bound by 107 meV, and its mass is 60. With the band's anisotropy, the coupling is taken to add to the polaron's mass as α = 6.97 would in a round band. By direction and band, the masses run from about 2.5 to 10 or more, so one mass stands for them only roughly. The polaron's binding and mass are unsure, since so strongly coupled a carrier may well trap itself and hop, which a large polaron's model doesn't describe. None of these numbers for the electrons counts as a value, since they rest on that soft vibration.", "Holes, at the zone-boundary point k = (0.5, 0, −0.5): the conductivity mass is 2.1, and α uses ⟨√m⟩² = 4.6. Summed over the polar modes, α is 6.47, and with a mean phonon of 15 meV the length √(ħ/2mω) is 7.4 Å. The polaron is bound by 111 meV, and its mass is 190. With the band's anisotropy, the coupling is taken to add to the polaron's mass as α = 9.55 would in a round band. By direction and band, the masses run from about 0.89 to 59 or more, so one mass stands for them only roughly. The polaron's binding and mass are unsure, since so strongly coupled a carrier may well trap itself and hop, which a large polaron's model doesn't describe. None of these numbers for the holes counts as a value, since they rest on that soft vibration, and since in r²SCAN+rVV10 another valley at Γ, or a flat stretch of the band, lies within 0.05 eV of their edge, and the model leaves that out.", "The lowest vibration at Γ, at 25 cm⁻¹, is too near zero to tell whether the crystal would distort.", "The remaining notes are on the crystal's structure and ground state.", "Its volume ends 10% smaller than in the measured structure from which it began. The calculation leaves out thermal and zero-point expansion.", "An atom of Fe has a shortest bond of 1.89 Å, against 2.14 in the starting structure. So it may have ended in a lower spin state than the real crystal's, and then the structure, moments and gap aren't the real one's."]}, "run_times": {"this_property": ["r²SCAN+rVV10 finite-difference Γ-point phonons with their ground state (65 atoms, 36 k-points): 49 min on 16 vCPUs (AMD EPYC).", "r²SCAN DFPT permittivity and Born charges with their ground state (65 atoms, 36 k-points, further k-points of its own for the field's response): 71 s on 16 vCPUs (AMD EPYC).", "r²SCAN+rVV10 single point with band energies, 5 runs (65 atoms, 18 k-points): from 12 s (bands at 8 k-points) to 47 s (bands at 189 k-points) on 16 vCPUs (AMD EPYC), summing to 2.4 min.", "Together these used 14 vCPU-hours."]}}